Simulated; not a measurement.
{"material": "amorphous Ta₀.₈Si₀.₂O₁.₄₆N₀.₆₃ on Si", "family": "amorphous insulators on silicon, germanium and other cubic channels", "design": {"channel": "Si", "host": "Ta", "guest": "Si", "share": 0.2, "nitrogen": 0.3}, "what": "one periodic stack of amorphous Ta₀.₈Si₀.₂O₁.₄₆N₀.₆₃ and Si(001), with two interfaces", "formula": "Ta28N26O61Si95", "method": "A stack is periodic, with two abrupt interfaces on Si(001), and has no native oxide, interlayer, hydrogen or fixed charge. The insulator has just enough extra anions to take the electrons of the faces' cut bonds. The insulator was melted and quenched between the faces by the learned potential PET-MAD, with every mass set to 25 u, under restraints that keep the channel whole, its back bonds free of anions, the anions apart and the film unpolarised. Then r²SCAN relaxed it for up to about eight steps at one k-point, with the channel's inner planes held, and lined up the two sides by the potentials at their atoms. The insulator's edges are medians over 6 cells of the glass alone, which PET-MAD quenched and r²SCAN relaxed. They are from PBE0 with 1/ε∞ of exact exchange, in one snapshot of PET-MAD's zero-point and 300 K vibrations. The channel's edges are HSE06's at r²SCAN's lattice, with the valence edge raised as spin–orbit coupling raises r²SCAN's. The code is our DFT code, but for the channel's lattice and spin–orbit shift and the glass's ε∞, which are VASP's.", "check_against_measurements": {"summary": "This method failed its check, against internal photoemission from one group on 12 channels and photoemission from seven groups on silicon. Between channels, a change in the insulator's conduction edge over the channel's valence edge was 0.68 eV off (root mean square), where 0.5 was allowed and predicting no change gives 0.70. A change of insulator was 0.69 eV off for electrons, against 0.64, and 0.87 for holes, against 0.92. Without silica, both were about twice as far off as predicting no change. Against internal photoemission, the conduction edges of insulators other than silica lay 0.5 eV too low on silicon, on average, and 0.5 eV too high on germanium. Barriers for holes were 0.7 eV too high on average, and Al₂O₃'s and HfO₂'s on silicon 0.9 to 2.3 eV too high. Nine of the alloy channels weren't compared, SiGe among them. The channel's gap, which the barrier for electrons subtracts, is unchecked, as are the density, the permittivity and the bonds.", "properties": {}}, "caveats": ["The potential feels no long-range field, and it sets where the ions near the interface end up, and so the interface's dipole. Melting eight pairs again in r²SCAN moved their mean barriers by up to 0.7 eV, and the standard errors leave that out.", "A stack has a gap if r²SCAN gives it over 0.3 eV at its one k-point. The others are averaged in, and the mean is unsound if they are the majority.", "By our own rule, a cell is partly crystallised if its cations' strongest Bragg peak is over half a perfect crystal's. Glassy ones have 0.15 to 0.4 of it, and some lie between.", "The hybrid's gaps of these glasses can miss those of real films by about 2 eV either way. Silica's is 9.9 eV against a measured 8.9 (Afanas'ev and Stesmans, 2000)."], "against_photoemission": "This very pair wasn't compared. In the check's Ta₂O₅ on Si, the barrier for holes is 0.53 eV above one group's measured value. Nitrogen moves the valence edge, and this design may miss by another amount.", "this_stack": {"electron_barrier_ev": 0.236, "hole_barrier_ev": 2.775, "r2scan_gap_at_one_k_point_ev": 0.612}, "mean_of_all_stacks": {"electron_barrier_ev": 0.299, "hole_barrier_ev": 2.713, "percent_with_a_gap": 70.0}, "partly_crystallised": false, "strongest_bragg_peak_of_the_cations": 0.209, "mean_atom_of_the_channel_faces": {"bonds_to_insulator_anions": 1.938, "bonds_to_insulator_cations": 0.062, "bonds_along_the_face": 0.0, "share_with_under_four_bonds": 0.062}, "largest_force_left_ev_angstrom": 0.546, "quench_ps": 13.8, "structure_from_learned_potential": {"lattice_angstrom": [[10.88, 0.0, 0.0], [0.0, 10.88, 0.0], [0.0, 0.0, 30.102]], "sites_fractional": [["Si", 0.9787, 0.9808, 0.4533], ["Si", 0.2698, 0.2832, 0.4596], ["Si", 0.9674, 0.5073, 0.458], ["Si", 0.2306, 0.6881, 0.4597], ["Si", 0.5095, 0.0061, 0.4372], ["Si", 0.7785, 0.271, 0.4534], ["Si", 0.4958, 0.4783, 0.4555], ["Si", 0.765, 0.7837, 0.4409], ["Si", 0.119, 0.3847, 0.4137], ["Si", 0.3652, 0.1382, 0.4085], ["Si", 0.1378, 0.8669, 0.4161], ["Si", 0.3787, 0.6122, 0.4084], ["Si", 0.6319, 0.3723, 0.4082], ["Si", 0.8823, 0.1286, 0.4071], ["Si", 0.6272, 0.8801, 0.3937], ["Si", 0.8715, 0.6276, 0.4042], ["Si", 0.0075, 0.2549, 0.3635], ["Si", 0.2486, 0.9973, 0.3649], ["Si", 0.0073, 0.7539, 0.3637], ["Si", 0.2472, 0.496, 0.3629], ["Si", 0.5016, 0.2522, 0.3625], ["Si", 0.7595, 0.0116, 0.358], ["Si", 0.493, 0.7435, 0.3601], ["Si", 0.7476, 0.5002, 0.361], ["Si", 0.125, 0.125, 0.3162], ["Si", 0.375, 0.375, 0.3162], ["Si", 0.125, 0.625, 0.3162], ["Si", 0.375, 0.875, 0.3162], ["Si", 0.625, 0.125, 0.3162], ["Si", 0.875, 0.375, 0.3162], ["Si", 0.625, 0.625, 0.3162], ["Si", 0.875, 0.875, 0.3162], ["Si", 0.0, 0.0, 0.2711], ["Si", 0.25, 0.25, 0.2711], ["Si", 0.0, 0.5, 0.2711], ["Si", 0.25, 0.75, 0.2711], ["Si", 0.5, 0.0, 0.2711], ["Si", 0.75, 0.25, 0.2711], ["Si", 0.5, 0.5, 0.2711], ["Si", 0.75, 0.75, 0.2711], ["Si", 0.125, 0.375, 0.2259], ["Si", 0.375, 0.125, 0.2259], ["Si", 0.125, 0.875, 0.2259], ["Si", 0.375, 0.625, 0.2259], ["Si", 0.625, 0.375, 0.2259], ["Si", 0.875, 0.125, 0.2259], ["Si", 0.625, 0.875, 0.2259], ["Si", 0.875, 0.625, 0.2259], ["Si", 0.0, 0.25, 0.1807], ["Si", 0.25, 0.0, 0.1807], ["Si", 0.0, 0.75, 0.1807], ["Si", 0.25, 0.5, 0.1807], ["Si", 0.5, 0.25, 0.1807], ["Si", 0.75, 0.0, 0.1807], ["Si", 0.5, 0.75, 0.1807], ["Si", 0.75, 0.5, 0.1807], ["Si", 0.125, 0.125, 0.1355], ["Si", 0.375, 0.375, 0.1355], ["Si", 0.125, 0.625, 0.1355], ["Si", 0.375, 0.875, 0.1355], ["Si", 0.625, 0.125, 0.1355], ["Si", 0.875, 0.375, 0.1355], ["Si", 0.625, 0.625, 0.1355], ["Si", 0.875, 0.875, 0.1355], ["Si", 0.9995, 0.0026, 0.09], ["Si", 0.248, 0.2497, 0.089], ["Si", 0.9988, 0.504, 0.0902], ["Si", 0.251, 0.747, 0.0888], ["Si", 0.5021, 0.0027, 0.0869], ["Si", 0.7528, 0.2427, 0.0895], ["Si", 0.4994, 0.5055, 0.0904], ["Si", 0.7441, 0.7552, 0.0878], ["Si", 0.1214, 0.3778, 0.0449], ["Si", 0.3753, 0.1303, 0.0413], ["Si", 0.1187, 0.8718, 0.0456], ["Si", 0.3851, 0.6323, 0.041], ["Si", 0.6231, 0.373, 0.0492], ["Si", 0.8816, 0.1239, 0.0409], ["Si", 0.6318, 0.8865, 0.0373], ["Si", 0.8708, 0.6268, 0.0448], ["Si", 0.9764, 0.2824, 0.9961], ["Si", 0.2599, 0.98, 0.0023], ["Si", 0.976, 0.7671, 0.9983], ["Si", 0.2734, 0.4793, 0.0031], ["Si", 0.4857, 0.283, 0.9984], ["Si", 0.7834, 0.988, 0.9886], ["Si", 0.4816, 0.7874, 0.9908], ["Si", 0.7595, 0.4785, 0.0037], ["O", 0.3904, 0.9658, 0.8638], ["N", 0.8668, 0.8589, 0.9693], ["N", 0.1132, 0.5127, 0.5646], ["O", 0.4831, 0.7873, 0.5334], ["O", 0.1198, 0.622, 0.7784], ["N", 0.173, 0.8635, 0.6487], ["Ta", 0.2192, 0.5151, 0.7259], ["Ta", 0.3, 0.7392, 0.6609], ["O", 0.0889, 0.4033, 0.7368], ["O", 0.7271, 0.7996, 0.7318], ["O", 0.3007, 0.5223, 0.8773], ["N", 0.7137, 0.2014, 0.4968], ["N", 0.5043, 0.8624, 0.7529], ["O", 0.5926, 0.1155, 0.705], ["Ta", 0.8603, 0.9478, 0.7371], ["O", 0.8372, 0.6896, 0.8063], ["Ta", 0.7298, 0.2389, 0.7099], ["Ta", 0.4796, 0.0393, 0.7422], ["N", 0.5451, 0.9854, 0.489], ["N", 0.7468, 0.0828, 0.9466], ["O", 0.3042, 0.6616, 0.5077], ["O", 0.0617, 0.3544, 0.6434], ["O", 0.9896, 0.1351, 0.6041], ["Ta", 0.9979, 0.6078, 0.8202], ["O", 0.0706, 0.5255, 0.8696], ["O", 0.7934, 0.1576, 0.8533], ["O", 0.675, 0.4195, 0.5786], ["Ta", 0.4347, 0.8114, 0.8798], ["Si", 0.3857, 0.3225, 0.6458], ["O", 0.0507, 0.2189, 0.7861], ["O", 0.3664, 0.8834, 0.9881], ["N", 0.9392, 0.6883, 0.6015], ["O", 0.8349, 0.8988, 0.8755], ["Ta", 0.6778, 0.7542, 0.7956], ["N", 0.6929, 0.8204, 0.6447], ["O", 0.4385, 0.335, 0.8387], ["Ta", 0.7761, 0.8056, 0.5914], ["O", 0.7103, 0.6576, 0.5647], ["O", 0.8806, 0.3781, 0.462], ["Si", 0.6902, 0.5153, 0.9086], ["O", 0.2747, 0.7568, 0.903], ["O", 0.0073, 0.0326, 0.5046], ["N", 0.6955, 0.9264, 0.5519], ["O", 0.7914, 0.6276, 0.8977], ["O", 0.5506, 0.1348, 0.8789], ["O", 0.5366, 0.3307, 0.6432], ["O", 0.2149, 0.9014, 0.7794], ["Ta", 0.8839, 0.0247, 0.8372], ["N", 0.3116, 0.0444, 0.7208], ["N", 0.8402, 0.0926, 0.7023], ["N", 0.3854, 0.7044, 0.8265], ["O", 0.4424, 0.8385, 0.6599], ["Ta", 0.8924, 0.7645, 0.911], ["N", 0.124, 0.6099, 0.6751], ["Si", 0.6018, 0.8577, 0.5141], ["O", 0.022, 0.7442, 0.8653], ["Ta", 0.1503, 0.0753, 0.7649], ["Ta", 0.3426, 0.788, 0.7738], ["O", 0.5619, 0.2625, 0.9531], ["O", 0.2902, 0.6313, 0.6146], ["O", 0.944, 0.8272, 0.6996], ["Ta", 0.2318, 0.0498, 0.6647], ["O", 0.6764, 0.5321, 0.9622], ["O", 0.3593, 0.4814, 0.7742], ["O", 0.0343, 0.0583, 0.8696], ["Ta", 0.0216, 0.6444, 0.5452], ["O", 0.2787, 0.2016, 0.8931], ["O", 0.8644, 0.3818, 0.9852], ["O", 0.1927, 0.014, 0.9549], ["O", 0.6734, 0.7596, 0.4824], ["N", 0.0429, 0.2368, 0.9484], ["N", 0.3284, 0.6772, 0.7228], ["N", 0.3113, 0.3695, 0.5968], ["N", 0.9861, 0.9927, 0.7783], ["O", 0.5988, 0.8003, 0.8482], ["O", 0.6769, 0.1783, 0.593], ["O", 0.3832, 0.3799, 0.466], ["Ta", 0.4267, 0.5137, 0.8404], ["O", 0.5647, 0.5429, 0.8793], ["Ta", 0.5899, 0.7744, 0.6906], ["O", 0.2134, 0.5376, 0.9585], ["O", 0.9095, 0.5681, 0.5066], ["Ta", 0.028, 0.7488, 0.6542], ["Si", 0.6665, 0.3107, 0.616], ["O", 0.9417, 0.4486, 0.8037], ["Ta", 0.0492, 0.978, 0.5621], ["N", 0.3347, 0.1725, 0.6384], ["Si", 0.9854, 0.3424, 0.7696], ["Ta", 0.4019, 0.166, 0.8484], ["Ta", 0.1822, 0.4772, 0.619], ["Ta", 0.5089, 0.504, 0.7355], ["O", 0.5117, 0.7724, 0.9374], ["N", 0.4595, 0.1695, 0.5465], ["N", 0.785, 0.3023, 0.6547], ["Ta", 0.1588, 0.6299, 0.9105], ["O", 0.7575, 0.9474, 0.7918], ["O", 0.7337, 0.3769, 0.8982], ["O", 0.2637, 0.1333, 0.8065], ["N", 0.3273, 0.4226, 0.6864], ["O", 0.0986, 0.624, 0.4724], ["O", 0.8725, 0.8756, 0.4599], ["O", 0.3738, 0.378, 0.986], ["Si", 0.4379, 0.6461, 0.5309], ["Ta", 0.6284, 0.1076, 0.5371], ["O", 0.2271, 0.2357, 0.5085], ["O", 0.5624, 0.604, 0.6849], ["Ta", 0.9689, 0.212, 0.6564], ["O", 0.8582, 0.3108, 0.7438], ["N", 0.0958, 0.1245, 0.695], ["Ta", 0.6831, 0.2028, 0.9104], ["N", 0.0295, 0.7017, 0.9493], ["O", 0.2047, 0.0449, 0.5781], ["N", 0.5868, 0.6038, 0.7784], ["O", 0.4847, 0.5867, 0.5787], ["O", 0.6023, 0.3614, 0.7333], ["Si", 0.6171, 0.5418, 0.557], ["O", 0.4987, 0.1216, 0.7937], ["Ta", 0.3075, 0.2001, 0.5665], ["O", 0.0871, 0.8179, 0.5418], ["O", 0.9228, 0.916, 0.5993], ["N", 0.5432, 0.5464, 0.5039], ["Ta", 0.1325, 0.1308, 0.915]]}, "structure_after_r2scan": {"lattice_angstrom": [[10.88, 0.0, 0.0], [0.0, 10.88, 0.0], [0.0, 0.0, 30.102]], "sites_fractional": [["Si", 0.9753, 0.9759, 0.4522], ["Si", 0.2692, 0.2815, 0.4598], ["Si", 0.9433, 0.4815, 0.4578], ["Si", 0.2406, 0.7051, 0.4604], ["Si", 0.5122, 0.0061, 0.4405], ["Si", 0.7606, 0.2553, 0.4498], ["Si", 0.492, 0.4761, 0.4555], ["Si", 0.7634, 0.7807, 0.4422], ["Si", 0.1162, 0.3833, 0.4162], ["Si", 0.3668, 0.1364, 0.4101], ["Si", 0.1399, 0.8717, 0.4155], ["Si", 0.3777, 0.6137, 0.409], ["Si", 0.626, 0.3722, 0.4072], ["Si", 0.8797, 0.1229, 0.4063], ["Si", 0.6292, 0.882, 0.3954], ["Si", 0.868, 0.6228, 0.4059], ["Si", 0.0057, 0.2537, 0.3638], ["Si", 0.2492, 0.9992, 0.3642], ["Si", 0.0064, 0.7509, 0.3648], ["Si", 0.2447, 0.496, 0.3637], ["Si", 0.4991, 0.2503, 0.362], ["Si", 0.7583, 0.0093, 0.3572], ["Si", 0.4938, 0.7448, 0.3608], ["Si", 0.7456, 0.499, 0.3606], ["Si", 0.125, 0.125, 0.3162], ["Si", 0.375, 0.375, 0.3162], ["Si", 0.125, 0.625, 0.3162], ["Si", 0.375, 0.875, 0.3162], ["Si", 0.625, 0.125, 0.3162], ["Si", 0.875, 0.375, 0.3162], ["Si", 0.625, 0.625, 0.3162], ["Si", 0.875, 0.875, 0.3162], ["Si", 0.0, 0.0, 0.2711], ["Si", 0.25, 0.25, 0.2711], ["Si", 0.0, 0.5, 0.2711], ["Si", 0.25, 0.75, 0.2711], ["Si", 0.5, 0.0, 0.2711], ["Si", 0.75, 0.25, 0.2711], ["Si", 0.5, 0.5, 0.2711], ["Si", 0.75, 0.75, 0.2711], ["Si", 0.125, 0.375, 0.2259], ["Si", 0.375, 0.125, 0.2259], ["Si", 0.125, 0.875, 0.2259], ["Si", 0.375, 0.625, 0.2259], ["Si", 0.625, 0.375, 0.2259], ["Si", 0.875, 0.125, 0.2259], ["Si", 0.625, 0.875, 0.2259], ["Si", 0.875, 0.625, 0.2259], ["Si", 0.0, 0.25, 0.1807], ["Si", 0.25, 0.0, 0.1807], ["Si", 0.0, 0.75, 0.1807], ["Si", 0.25, 0.5, 0.1807], ["Si", 0.5, 0.25, 0.1807], ["Si", 0.75, 0.0, 0.1807], ["Si", 0.5, 0.75, 0.1807], ["Si", 0.75, 0.5, 0.1807], ["Si", 0.125, 0.125, 0.1355], ["Si", 0.375, 0.375, 0.1355], ["Si", 0.125, 0.625, 0.1355], ["Si", 0.375, 0.875, 0.1355], ["Si", 0.625, 0.125, 0.1355], ["Si", 0.875, 0.375, 0.1355], ["Si", 0.625, 0.625, 0.1355], ["Si", 0.875, 0.875, 0.1355], ["Si", 0.0023, 0.9999, 0.0909], ["Si", 0.2508, 0.2467, 0.0901], ["Si", 0.0014, 0.5005, 0.0912], ["Si", 0.2542, 0.7437, 0.0898], ["Si", 0.5042, 0.9989, 0.0876], ["Si", 0.7566, 0.2381, 0.0904], ["Si", 0.5017, 0.5025, 0.0911], ["Si", 0.7463, 0.7521, 0.0886], ["Si", 0.1249, 0.3744, 0.0466], ["Si", 0.3764, 0.1253, 0.0426], ["Si", 0.1219, 0.8674, 0.0475], ["Si", 0.386, 0.6277, 0.0419], ["Si", 0.625, 0.3666, 0.0513], ["Si", 0.8846, 0.1176, 0.0415], ["Si", 0.6331, 0.8804, 0.0379], ["Si", 0.872, 0.6208, 0.0464], ["Si", 0.9813, 0.2772, 0.9994], ["Si", 0.2619, 0.9742, 0.0044], ["Si", 0.983, 0.757, 0.0019], ["Si", 0.2788, 0.4719, 0.0053], ["Si", 0.4898, 0.2744, 0.0011], ["Si", 0.7884, 0.9765, 0.991], ["Si", 0.4812, 0.7804, 0.9935], ["Si", 0.7613, 0.4703, 0.0065], ["O", 0.4014, 0.9523, 0.8663], ["N", 0.8728, 0.8458, 0.9727], ["N", 0.1341, 0.5304, 0.558], ["O", 0.4936, 0.7705, 0.5434], ["O", 0.1318, 0.6024, 0.7815], ["N", 0.1721, 0.8653, 0.6524], ["Ta", 0.2239, 0.5149, 0.7238], ["Ta", 0.3022, 0.7449, 0.6609], ["O", 0.0899, 0.4048, 0.7298], ["O", 0.7198, 0.7815, 0.7379], ["O", 0.3118, 0.5161, 0.8788], ["N", 0.6832, 0.1824, 0.4906], ["N", 0.4908, 0.8731, 0.7485], ["O", 0.5633, 0.1301, 0.7027], ["Ta", 0.8545, 0.9244, 0.7432], ["O", 0.847, 0.6587, 0.8113], ["Ta", 0.7226, 0.226, 0.7094], ["Ta", 0.4546, 0.0462, 0.7388], ["N", 0.5236, 0.9617, 0.4926], ["N", 0.7566, 0.0712, 0.9478], ["O", 0.3173, 0.6644, 0.5069], ["O", 0.0546, 0.3811, 0.6334], ["O", 0.9749, 0.1592, 0.5899], ["Ta", 0.0101, 0.578, 0.823], ["O", 0.0821, 0.4989, 0.8721], ["O", 0.7897, 0.1432, 0.8544], ["O", 0.6842, 0.4048, 0.5762], ["Ta", 0.4392, 0.797, 0.8823], ["Si", 0.3847, 0.3233, 0.6445], ["O", 0.0675, 0.2121, 0.7764], ["O", 0.3694, 0.8801, 0.9889], ["N", 0.9481, 0.6952, 0.5992], ["O", 0.8473, 0.8831, 0.8811], ["Ta", 0.6939, 0.7316, 0.8026], ["N", 0.7038, 0.8136, 0.6477], ["O", 0.4374, 0.3238, 0.8391], ["Ta", 0.7786, 0.7987, 0.5919], ["O", 0.7143, 0.646, 0.5675], ["O", 0.8598, 0.3591, 0.4672], ["Si", 0.6946, 0.5002, 0.9115], ["O", 0.2783, 0.7453, 0.9055], ["O", 0.0001, 0.0381, 0.5021], ["N", 0.6949, 0.9171, 0.5526], ["O", 0.7966, 0.6109, 0.902], ["O", 0.5543, 0.1243, 0.8813], ["O", 0.5355, 0.3259, 0.64], ["O", 0.22, 0.8832, 0.7832], ["Ta", 0.8867, 0.0115, 0.8424], ["N", 0.2772, 0.057, 0.7238], ["N", 0.7946, 0.0655, 0.7172], ["N", 0.3949, 0.6946, 0.8285], ["O", 0.4469, 0.84, 0.6597], ["Ta", 0.8992, 0.7475, 0.9153], ["N", 0.134, 0.6134, 0.6731], ["Si", 0.5987, 0.8429, 0.5168], ["O", 0.0293, 0.7169, 0.869], ["Ta", 0.1529, 0.0563, 0.7745], ["Ta", 0.3524, 0.7788, 0.775], ["O", 0.5682, 0.2473, 0.9564], ["O", 0.3016, 0.6414, 0.6129], ["O", 0.9407, 0.8166, 0.701], ["Ta", 0.2105, 0.0593, 0.6621], ["O", 0.6742, 0.5171, 0.9647], ["O", 0.3651, 0.4759, 0.7735], ["O", 0.0337, 0.0585, 0.8728], ["Ta", 0.0315, 0.6529, 0.538], ["O", 0.2922, 0.1938, 0.8993], ["O", 0.8676, 0.3747, 0.9884], ["O", 0.1896, 0.0076, 0.9576], ["O", 0.6729, 0.7506, 0.4839], ["N", 0.0497, 0.2334, 0.9514], ["N", 0.3316, 0.6761, 0.7226], ["N", 0.3106, 0.3698, 0.5959], ["N", 0.9836, 0.9819, 0.7839], ["O", 0.6096, 0.7776, 0.8533], ["O", 0.6662, 0.1633, 0.5898], ["O", 0.3812, 0.3784, 0.4694], ["Ta", 0.4343, 0.5039, 0.8405], ["O", 0.5725, 0.5246, 0.8802], ["Ta", 0.5923, 0.7744, 0.6914], ["O", 0.2184, 0.525, 0.9597], ["O", 0.9188, 0.5529, 0.5066], ["Ta", 0.0287, 0.7495, 0.6536], ["Si", 0.6623, 0.296, 0.6125], ["O", 0.9525, 0.4241, 0.8013], ["Ta", 0.037, 0.9896, 0.5608], ["N", 0.3269, 0.1765, 0.6409], ["Si", 0.9927, 0.3319, 0.7617], ["Ta", 0.4066, 0.1563, 0.8529], ["Ta", 0.1909, 0.4918, 0.6134], ["Ta", 0.514, 0.499, 0.7357], ["O", 0.5134, 0.7582, 0.9404], ["N", 0.4456, 0.1568, 0.548], ["N", 0.7792, 0.2798, 0.6515], ["Ta", 0.1638, 0.6171, 0.9119], ["O", 0.7646, 0.9126, 0.8005], ["O", 0.7436, 0.3632, 0.9017], ["O", 0.2502, 0.1082, 0.8195], ["N", 0.3356, 0.4253, 0.6858], ["O", 0.1041, 0.6629, 0.4763], ["O", 0.8739, 0.8674, 0.463], ["O", 0.3814, 0.3727, 0.9883], ["Si", 0.4433, 0.6339, 0.533], ["Ta", 0.6116, 0.0927, 0.535], ["O", 0.2209, 0.2337, 0.5089], ["O", 0.5676, 0.6037, 0.6866], ["Ta", 0.9638, 0.2388, 0.6423], ["O", 0.8675, 0.3002, 0.735], ["N", 0.0629, 0.1327, 0.6791], ["Ta", 0.6893, 0.1916, 0.9132], ["N", 0.0384, 0.69, 0.9531], ["O", 0.1908, 0.0498, 0.585], ["N", 0.5882, 0.593, 0.781], ["O", 0.4892, 0.5626, 0.5792], ["O", 0.6086, 0.3571, 0.7346], ["Si", 0.6236, 0.5289, 0.5564], ["O", 0.4776, 0.1143, 0.7929], ["Ta", 0.2961, 0.1992, 0.5666], ["O", 0.0867, 0.8317, 0.5434], ["O", 0.9173, 0.9251, 0.5994], ["N", 0.5479, 0.539, 0.504], ["Ta", 0.1377, 0.128, 0.9178]]}, "definitions": "The barrier for holes is the channel's valence edge less the insulator's, and that for electrons is the insulator's conduction edge less the channel's. By our own rule, the glass's valence edge passes over one filled level for every 20 anions, which in oxides usually puts it 0.2 to 0.7 eV under the highest, and with nitrogen can put it further. Its conduction edge passes over up to as many empty levels that are spread over fewer than ten atoms.", "run_times": ["r²SCAN and HSE06 on the channel's crystal in our DFT code (8 atoms): 26 s on 16 vCPUs (Intel Xeon).", "melt, quench and vibrations of the glass with PET-MAD, 6 runs (108 atoms): 2,252 to 3,412 s each on 4 vCPUs (AMD EPYC).", "r²SCAN relaxation of the glass in our DFT code, 6 runs (108 atoms): 176 to 829 s each on 16 vCPUs (AMD EPYC, Intel Xeon).", "levels of the glass in our DFT code, once with HSE06 and twice with dielectric-dependent PBE0, 6 runs (108 atoms): 204 to 554 s each on 16 vCPUs (AMD EPYC, Intel Xeon).", "melt and quench of the insulator on the channel with PET-MAD, 10 runs (210 atoms): 509 to 2,098 s each on 16 vCPUs (AMD EPYC, Intel Xeon).", "r²SCAN relaxation of the stack in our DFT code, 10 runs (210 atoms): 79 to 301 s each on 16 vCPUs (AMD EPYC, Intel Xeon)."]}